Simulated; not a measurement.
{"formula": "C12H9FN2O", "space_group": "Cc", "property": "refractive index and optical absorption", "method": {"name": "r²SCAN+rVV10 by independent particles, moved to HSE06's gap, without excitons, local fields, phonons or spin–orbit coupling", "program": "dft", "known_error": "In our tests on three crystals of molecules or rare-gas atoms the refractive index was 6 to 9% too high, partly because their relaxed cells are denser than the measured ones."}, "notes": ["Local fields, which are strong in a molecule or a molecular ion, would lower the index most along its bonds, and can halve the birefringence, though they hardly changed a carbonate's.", "The onsets rest on HSE06's gap, which is too narrow in such crystals, and leave out excitons, which lower a real edge and so take back much of that error, or reverse it. In our two tests, that gap lay 0.3 and 0.4 eV above the measured edge of absorption.", "Coordinates of k are in the reciprocal axes of the conventional cell.", "The remaining notes are on the crystal's structure and ground state.", "In a crystal of molecules, the gap in r²SCAN+rVV10 was typically 35 to 45% narrower than by G₀W₀ in our tests."], "structure": {"cell": {"a": 10.983, "b": 12.816, "c": 7.594, "beta": 114.07}, "sites": [["C", "4a", 0, 0.0035, 0], ["C", "4a", 0.0298, 0.197, 0.3832], ["C", "4a", 0.0408, 0.2387, 0.8289], ["C", "4a", 0.0548, 0.4201, 0.0217], ["C", "4a", 0.127, 0.0338, 0.532], ["C", "4a", 0.1423, 0.338, 0.1004], ["C", "4a", 0.1417, 0.1346, 0.473], ["C", "4a", 0.3568, 0.0039, 0.2551], ["C", "4a", 0.3916, 0.4392, 0.9078], ["C", "4a", 0.4023, 0.3392, 0.8475], ["C", "4a", 0.4485, 0.1837, 0.238], ["C", "4a", 0.4537, 0.0916, 0.3381], ["H", "4a", 0.039, 0.1658, 0.7555], ["H", "4a", 0.0401, 0.2761, 0.3419], ["H", "4a", 0.0644, 0.4921, 0.1006], ["H", "4a", 0.2215, 0.3444, 0.244], ["H", "4a", 0.2134, 0.1124, 0.1023], ["H", "4a", 0.2401, 0.1634, 0.4988], ["H", "4a", 0.3151, 0.2903, 0.7799], ["H", "4a", 0.3763, 0.1948, 0.0915], ["H", "4a", 0.4866, 0.4201, 0.5504], ["O", "4a", 0.387, 0.0862, 0.8093], ["N", "4a", 0.135, 0.2478, 0.0081], ["N", "4a", 0.2353, 0.0338, 0.1213], ["F", "4a", 0.2698, 0.4759, 0.8803]], "relaxed_in": "r²SCAN+rVV10", "starting_structure": "a measured one from the Crystallography Open Database"}, "values": {"refractive_index_at_long_wavelengths": 1.78, "electronic_permittivity": 3.18, "refractive_index_at_589_nm": 1.84, "refractive_index_at_589_nm_by_polarisation": {"at 17° from c": 1.6, "along b": 1.9, "at 41° from a": 2.0}, "birefringence_at_long_wavelengths": 0.343, "birefringence_at_589_nm": 0.4, "abbe_number": 18, "onset_of_direct_absorption_at_1_per_μm_eV": 3.96, "onset_above_band_gap_eV": 0.01, "onset_of_direct_absorption_at_10_per_μm_eV": 3.97, "direct_absorption_at_589_nm_per_μm": 0, "efficiency_of_an_ideal_solar_cell_0.5_μm_thick_by_direct_absorption_percent": 0.0}, "ground_state": {"method": "r²SCAN+rVV10", "program": "dft", "energy_above_hull_meV_per_atom": 257, "magnetic_order": "none"}, "notes_on_the_results": {"notes": ["Every transition is moved up by 0.82 eV, which makes the least direct gap 3.96 eV, as in HSE06. That is also its band gap, to within 0.02 eV.", "The transition across r²SCAN+rVV10's least direct gap, at the zone-boundary point k = (0.5, 0.5, 0), is weak: its Kane energy 2|p|²/m is 0.52 eV, as a mean over polarisations. The first transition at that point whose mean Kane energy is 1 eV or more lies 1.76 eV higher. But absorption is strong just above that gap, so the transition across the least direct gap doesn't describe the edge.", "The polarisations' onsets lie close together: their spread, from where one reaches 1 per μm to where all do, is 0.07 eV.", "Up to 11 eV, the mean ε₂, smoothed by 0.1 eV, has 6 peaks, of which the lowest in energy and the most prominent are 2.5 at 4.1 eV, 0.99 at 4.8 eV, 6.0 at 5.9 eV and 2.3 at 7.0 eV.", "The remaining notes are on the crystal's structure and ground state.", "Its volume ends 5% smaller than in the measured structure from which it began. The calculation leaves out thermal and zero-point expansion."]}, "run_times": {"this_property": ["HSE06 single point with band energies (50 atoms, 12 k-points, bands at 4 k-points): 53 s on 16 vCPUs (Intel Xeon).", "r²SCAN+rVV10 single point with independent-particle optics (50 atoms, 36 k-points, 200 bands, k·p interpolation between the k-points): 55 s on 16 vCPUs (Intel Xeon).", "r²SCAN+rVV10 single point with independent-particle optics (50 atoms, 36 k-points, 1 k-point for the optics, 70 empty bands): 40 s on 16 vCPUs (Intel Xeon).", "Together these used 39 vCPU-minutes."]}}